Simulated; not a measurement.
{"property": "hyperfine couplings of a paramagnetic defect, as ESR and ENDOR would see them", "host": "α-quartz SiO₂", "formula": "SiO2", "defect": "F on a site of O next to a vacancy of O", "symbol": "F_O–v_O", "charge": 0, "spin_S": "1/2", "method": "Every coupling is calculated by DFT, and not measured, in the plane-wave PAW program VASP 6.6.1 (a patched build), with the tensors as in Szász, Hornos, Marsman and Gali (Phys. Rev. B 88, 075202). Each is under its method's name: the screened hybrid HSE06; DD-PBE0, an unscreened hybrid with a share of 1/ε∞ = 0.417 of exact exchange (with ε∞ from r²SCAN in our DFT code); the meta-GGA r²SCAN; or the GGA PBEsol. With less exact exchange a trapped carrier tends to spread further. The cell has 144 sites, on r²SCAN's lattice from our DFT code, with the Γ point alone, a cutoff of 400 eV and the PAW files F, O and Si_GW. The starting structure and the spin came from an earlier search over sites, shapes and spins, in r²SCAN and HSE06 in our DFT code. HSE06 relaxed it at that spin, aiming at forces under 0.05 eV/Å. Each method was then made self-consistent at that one structure and spin, from HSE06's orbitals. The contact term includes VASP's perturbative term for the core's polarisation at F and O, which VASP finds with a GGA's potential in every method. It leaves out the frozen core's polarisation at Si. The calculation is scalar-relativistic, with no spin–orbit coupling, and so has no g shift and no orbital term. It has no vibrations either. Nuclear spins, moments and abundances are from EasySpin's table, after Stone (IAEA INDC(NDS)-0658 and 0650).", "lab_check": "For nuclei other than transition-metal guests' own, the method passed its check against 73 measured couplings of 45 centres: HSE06's median error in a coupling's size was 7%, with 65 within 30%. DD-PBE0's was 7%, r²SCAN's 10% and PBEsol's 19%. HSE06's median error in 16 measured quadrupole couplings' sizes was 8%, and 58 of 71 centres had the point group of their source's model. Signs weren't checked, and many of the measured values were read from abstracts or from others' tables. Another 8 measured centres have no finished calculation.", "known_error": "In tests in HSE06 on a few centres, the largest coupling of the atom with the most spin changed by up to 7% in a cell twice as large (5 centres, in SiC, AlN, Si₃N₄ and HfO₂), by up to 3% with a higher cutoff and finer grids (9 centres), and by under 1% when relaxed further (10). In the first two of those tests, weaker couplings changed by up to 11% and 6%. All of those were at the Γ point. For five more centres in smaller cells of InGaZnO₄, In₂O₃ and ZnO, three of them at a mean-value point, the higher cutoff and finer grids changed none by over 4%. In narrower gaps the spin reaches further, and the errors are larger: for Se⁺ in Si, in PBEsol, 512 sites on a mesh changed the nearest Si's coupling by about 20%, and a weaker one by over a factor of two. Each PAW file was tested on a few small radicals or free ions, against all-electron X2C in PySCF in the same functional, with the coupling's operator by our own code. Each isotope below has VASP's error in a for the worst test with s-like spin, and for the worst with pure p or d spin, whose a comes from polarisation alone, where there was such a test. Those errors are percentages of the all-electron HSE06 value, and a positive one lies on the side away from zero. With p or d spin, much of r²SCAN's and PBEsol's difference from HSE06 in a is this error in the core's treatment, so b and the atoms' spins compare the functionals more fairly. The field gradients weren't tested in that way. Quadrupole couplings of B, Zn, Ga, Ge and In may be somewhat off. Searching 61 defects again, with three times the random moves, found a lower state at 7 of their 183 stable charges (4%).", "definitions": "Couplings are for H = S·A·I, with the state's whole spin S, and include the sign of the isotope's magnetic moment. The isotropic part a is the contact term. The axial part b is half of the dipolar principal value of largest size, so an axial tensor has a + 2b along its axis and a − b across it. At g = 2, 28.0 MHz splits a line by 1 mT. Vzz is the electric field gradient's principal value of largest size, and η is |Vxx − Vyy|/|Vzz|. In the methods other than HSE06, b and Vzz are from the principal values whose axes lie nearest to HSE06's. An atom's spin is the net spin, in electrons, of all the space that is nearer to it than to any other atom, so a vacancy's is shared among its neighbours. The parts by angular momentum are those within its PAW sphere, which misses much of a diffuse orbital and can take in some of a neighbour's. Places are in Å from the defect's middle. They and the axes are in the Cartesian frame of the primitive cell below. A small v is a vacancy.", "structure_in_HSE06": {"in_words": "One Si lies between the sites, with 2 O at 1.65 Å and 1 Si at 2.40 Å. One F lies on a 2-fold site of O, with 1 Si at 1.59 Å. A 2-fold site of O is empty, 1.02 Å from the Si and 2.73 Å from the F. A 4-fold site of Si is empty, 1.19 Å from the Si and 1.77 Å from the F. The two empty sites are 1.62 Å apart. Those two atoms are 2.83 Å apart. A host's atom between the sites, with an empty site beside it, has sometimes just swung aside, with its bonds whole.", "atoms_as_element_x_y_z_spin": ["Si 0.73 0.69 0.37 0.60", "F -1.22 -0.90 -0.93 0.01", "Si 1.21 -1.45 1.33 0.11", "O -0.76 1.30 0.74 0.06", "O 0.93 0.94 -1.25 0.05", "Si -1.23 -1.96 -2.12 0.00"]}, "spin_on_all_atoms_by_element": {"HSE06": {"F": 0.01, "O": 0.27, "Si": 0.72}, "DD-PBE0": {"F": 0.01, "O": 0.26, "Si": 0.73}, "r²SCAN": {"F": 0.01, "O": 0.27, "Si": 0.72}, "PBEsol": {"F": 0.01, "O": 0.28, "Si": 0.7}}, "isotopes": {"²⁹Si": {"I": "1/2", "γ/2π_MHz/T": -8.465, "natural_abundance_percent": 4.6832, "tests_on_radicals": {"with s-like spin": {"all_electron_a_in_HSE06_MHz": -416, "VASP's_error_percent": {"HSE06": 1, "r²SCAN": -5, "PBEsol": 2}}, "with pure p spin": {"all_electron_a_in_HSE06_MHz": -145, "VASP's_error_percent": {"HSE06": 3, "r²SCAN": -15, "PBEsol": 8}}, "VASP's_error_in_b_in_HSE06_percent": -1}}, "¹⁹F": {"I": "1/2", "γ/2π_MHz/T": 40.078, "natural_abundance_percent": 100.0, "tests_on_radicals": {"with s-like spin": {"all_electron_a_in_HSE06_MHz": 999, "VASP's_error_percent": {"HSE06": -1, "r²SCAN": 7, "PBEsol": 0}}, "with pure p spin": {"all_electron_a_in_HSE06_MHz": 153, "VASP's_error_percent": {"HSE06": 32, "r²SCAN": 205, "PBEsol": 59}}, "VASP's_error_in_b_in_HSE06_percent": 1}}, "¹⁷O": {"I": "5/2", "γ/2π_MHz/T": -5.774, "Q_barn": -0.0256, "natural_abundance_percent": 0.038, "tests_on_radicals": {"with s-like spin": {"all_electron_a_in_HSE06_MHz": -275, "VASP's_error_percent": {"HSE06": 3, "r²SCAN": 15, "PBEsol": 6}}, "with pure p spin": {"all_electron_a_in_HSE06_MHz": -58.8, "VASP's_error_percent": {"HSE06": 5, "r²SCAN": 69, "PBEsol": 19}}, "VASP's_error_in_b_in_HSE06_percent": 2}}}, "about_the_shells": "No symmetry was imposed on the runs. The approximate point group has those of the crystal's operations that keep the nearby atoms within 0.07 Å (0.2 Å in a flexible network, if its bonds match), and the main spins and their couplings within 15%, in HSE06 or on a mesh if one was run. Spins and tensors are averaged over it, since the supercell and its k-point often have less symmetry than the defect. Where they split like nuclei by more than that, the group found is too low. A shell is the nuclei of one element that lie about as far from the defect's middle and whose principal values match within about 5% of the largest, by symmetry or by chance. Its values are their mean, and its place, neighbours and axis are those of one of them. Only the defect's own atoms, those with the most spin and the most strongly coupled are given, and none that lies nearly as close to the defect's image in the next cell. The values are for one frozen structure, whose spin can be gathered on fewer atoms than ESR finds. A real centre that hops or tunnels between like distortions shows their average, and one on another of the host's sites may differ.", "approximate_point_group": "C1", "shells": [{"nucleus": "²⁹Si", "count": 1, "role": "the defect's own and the one with the most spin in HSE06", "place_Å": "0.73 0.69 0.37", "neighbours": "2 O at 1.65 Å and 1 Si at 2.40 Å", "spin_on_each_atom": {"HSE06": 0.598, "DD-PBE0": 0.608, "r²SCAN": 0.597, "PBEsol": 0.572}, "spin_in_its_sphere_in_HSE06": {"s": 0.068, "p": 0.187, "d": 0.012}, "isotropic_a_MHz": {"HSE06": -608, "DD-PBE0": -632, "r²SCAN": -641, "PBEsol": -570}, "axial_b_MHz": {"HSE06": -68.0, "DD-PBE0": -69.5, "r²SCAN": -67.4, "PBEsol": -64.0}, "principal_values_in_HSE06_MHz": [-744, -543, -538], "axis_of_b_in_HSE06": "0.64 0.63 0.44"}, {"nucleus": "¹⁹F", "count": 1, "role": "the defect's own", "place_Å": "-1.22 -0.90 -0.93", "from_the_nearest_atom_with_the_most_spin_Å": 2.83, "neighbours": "1 Si at 1.59 Å", "spin_on_each_atom": {"HSE06": 0.012, "DD-PBE0": 0.012, "r²SCAN": 0.013, "PBEsol": 0.013}, "spin_in_its_sphere_in_HSE06": {"p": 0.002}, "isotropic_a_MHz": {"HSE06": 30.9, "DD-PBE0": 31.2, "r²SCAN": 37.7, "PBEsol": 30.2}, "core's_part_of_a_in_HSE06_MHz": -3.48, "axial_b_MHz": {"HSE06": 6.48, "DD-PBE0": 6.3, "r²SCAN": 7.48, "PBEsol": 6.8}, "principal_values_in_HSE06_MHz": [43.9, 25.2, 23.7], "axis_of_b_in_HSE06": "0.77 -0.09 0.64"}, {"nucleus": "²⁹Si", "count": 1, "place_Å": "1.21 -1.45 1.33", "from_the_nearest_atom_with_the_most_spin_Å": 2.4, "neighbours": "3 O at 1.62 to 1.63 Å and 1 Si at 2.40 Å", "spin_on_each_atom": {"HSE06": 0.109, "DD-PBE0": 0.107, "r²SCAN": 0.107, "PBEsol": 0.11}, "spin_in_its_sphere_in_HSE06": {"s": 0.026, "p": 0.03, "d": 0.005}, "isotropic_a_MHz": {"HSE06": -247, "DD-PBE0": -244, "r²SCAN": -243, "PBEsol": -247}, "axial_b_MHz": {"HSE06": -12.0, "DD-PBE0": -12.2, "r²SCAN": -12.1, "PBEsol": -11.4}, "principal_values_in_HSE06_MHz": [-271, -236, -234], "axis_of_b_in_HSE06": "-0.48 0.63 -0.60"}, {"nucleus": "¹⁷O", "count": 1, "place_Å": "1.31 -2.66 0.25", "from_the_nearest_atom_with_the_most_spin_Å": 3.41, "neighbours": "2 Si at 1.61 to 1.62 Å", "spin_on_each_atom": {"HSE06": 0.019, "DD-PBE0": 0.018, "r²SCAN": 0.019, "PBEsol": 0.021}, "spin_in_its_sphere_in_HSE06": {"s": 0.004, "p": 0.01}, "isotropic_a_MHz": {"HSE06": -33.1, "DD-PBE0": -32.0, "r²SCAN": -35.5, "PBEsol": -35.4}, "core's_part_of_a_in_HSE06_MHz": 1.13, "axial_b_MHz": {"HSE06": -2.42, "DD-PBE0": -2.38, "r²SCAN": -2.56, "PBEsol": -2.48}, "principal_values_in_HSE06_MHz": [-37.9, -30.9, -30.5], "axis_of_b_in_HSE06": "-0.30 0.95 -0.04", "quadrupole_coupling_eQVzz/h_MHz": {"HSE06": -5.4, "DD-PBE0": -5.5, "r²SCAN": -5.14, "PBEsol": -5.1}, "η_in_HSE06": 0.16}, {"nucleus": "¹⁷O", "count": 1, "place_Å": "-0.76 1.30 0.74", "from_the_nearest_atom_with_the_most_spin_Å": 1.65, "neighbours": "2 Si at 1.62 to 1.65 Å", "spin_on_each_atom": {"HSE06": 0.062, "DD-PBE0": 0.061, "r²SCAN": 0.063, "PBEsol": 0.065}, "spin_in_its_sphere_in_HSE06": {"s": 0.002, "p": 0.045}, "isotropic_a_MHz": {"HSE06": -11.3, "DD-PBE0": -13.4, "r²SCAN": -15.2, "PBEsol": -7.67}, "core's_part_of_a_in_HSE06_MHz": 8.37, "axial_b_MHz": {"HSE06": -10.9, "DD-PBE0": -10.9, "r²SCAN": -11.0, "PBEsol": -10.7}, "principal_values_in_HSE06_MHz": [-33.0, -1.0, 0.18], "axis_of_b_in_HSE06": "0.92 0.35 0.17", "quadrupole_coupling_eQVzz/h_MHz": {"HSE06": -4.87, "DD-PBE0": -4.97, "r²SCAN": -4.64, "PBEsol": -4.62}, "η_in_HSE06": 0.3}, {"nucleus": "¹⁷O", "count": 1, "place_Å": "0.93 0.94 -1.25", "from_the_nearest_atom_with_the_most_spin_Å": 1.65, "neighbours": "2 Si at 1.62 to 1.65 Å", "spin_on_each_atom": {"HSE06": 0.054, "DD-PBE0": 0.053, "r²SCAN": 0.055, "PBEsol": 0.057}, "spin_in_its_sphere_in_HSE06": {"s": 0.002, "p": 0.039}, "isotropic_a_MHz": {"HSE06": -12.2, "DD-PBE0": -14.1, "r²SCAN": -16.2, "PBEsol": -8.86}, "core's_part_of_a_in_HSE06_MHz": 7.16, "axial_b_MHz": {"HSE06": -9.31, "DD-PBE0": -9.32, "r²SCAN": -9.48, "PBEsol": -9.14}, "principal_values_in_HSE06_MHz": [-30.8, -3.33, -2.41], "axis_of_b_in_HSE06": "0.43 0.45 0.78", "quadrupole_coupling_eQVzz/h_MHz": {"HSE06": -5.33, "DD-PBE0": -5.43, "r²SCAN": -5.13, "PBEsol": -5.05}, "η_in_HSE06": 0.38}, {"nucleus": "¹⁷O", "count": 1, "place_Å": "3.80 1.56 0.39", "from_the_nearest_atom_with_the_most_spin_Å": 3.19, "neighbours": "2 Si at 1.61 to 1.62 Å", "spin_on_each_atom": {"HSE06": 0.033, "DD-PBE0": 0.033, "r²SCAN": 0.033, "PBEsol": 0.034}, "spin_in_its_sphere_in_HSE06": {"s": 0.002, "p": 0.009}, "isotropic_a_MHz": {"HSE06": -19.0, "DD-PBE0": -18.9, "r²SCAN": -21.6, "PBEsol": -20.0}, "core's_part_of_a_in_HSE06_MHz": 1.21, "axial_b_MHz": {"HSE06": -2.15, "DD-PBE0": -2.18, "r²SCAN": -2.39, "PBEsol": -2.08}, "principal_values_in_HSE06_MHz": [-23.3, -16.8, -16.8], "axis_of_b_in_HSE06": "0.98 0.21 -0.07", "quadrupole_coupling_eQVzz/h_MHz": {"HSE06": -5.48, "DD-PBE0": -5.57, "r²SCAN": -5.24, "PBEsol": -5.19}, "η_in_HSE06": 0.18}, {"nucleus": "¹⁷O", "count": 1, "place_Å": "2.73 2.27 2.71", "from_the_nearest_atom_with_the_most_spin_Å": 3.47, "neighbours": "2 Si at 1.61 Å", "spin_on_each_atom": {"HSE06": 0.036, "DD-PBE0": 0.036, "r²SCAN": 0.037, "PBEsol": 0.038}, "spin_in_its_sphere_in_HSE06": {"s": 0.001, "p": 0.012}, "isotropic_a_MHz": {"HSE06": -11.3, "DD-PBE0": -11.4, "r²SCAN": -12.8, "PBEsol": -12.2}, "core's_part_of_a_in_HSE06_MHz": 2.04, "axial_b_MHz": {"HSE06": -2.94, "DD-PBE0": -2.93, "r²SCAN": -3.29, "PBEsol": -2.94}, "principal_values_in_HSE06_MHz": [-17.2, -8.41, -8.35], "axis_of_b_in_HSE06": "0.55 0.45 0.70", "quadrupole_coupling_eQVzz/h_MHz": {"HSE06": -5.56, "DD-PBE0": -5.65, "r²SCAN": -5.33, "PBEsol": -5.28}, "η_in_HSE06": 0.19}], "agreement_between_methods": {"about": "Each is against HSE06. The overlap is 1 − Σ|s − s′|/Σ(|s| + |s′|) over all atoms, and is 1 where their spins are the same. The counts and the mean are over the shells above that have a principal value of 5 MHz or more in HSE06, and the mean is of the changes' sizes, in the principal value whose axis lies nearest to that of HSE06's largest.", "DD-PBE0": {"overlap_of_the_atoms'_spins": 0.99, "shells_with_the_same_sign_of_a": "8 of 8", "same_strongest_shell": true, "mean_change_in_the_largest_principal_value_percent": 3}, "r²SCAN": {"overlap_of_the_atoms'_spins": 0.99, "shells_with_the_same_sign_of_a": "8 of 8", "same_strongest_shell": true, "mean_change_in_the_largest_principal_value_percent": 11}, "PBEsol": {"overlap_of_the_atoms'_spins": 0.97, "shells_with_the_same_sign_of_a": "8 of 8", "same_strongest_shell": true, "mean_change_in_the_largest_principal_value_percent": 6}}, "host_crystal": {"space_group": "P3_221", "primitive_cell_Å": ["4.9192 0.0000 0.0000", "-2.4596 4.2602 0.0000", "0.0000 0.0000 5.4160"], "supercell_matrix": [[-2, 1, 0], [-2, -3, 0], [2, 1, 2]], "nearest_image_Å": 13}, "run_times": ["a rough start in PBEsol or PBEsol+U, an HSE06 relaxation, and the couplings in HSE06 and then in the three other methods, in VASP (143 atoms): 3,629 s on 16 vCPUs (AMD EPYC)."]}